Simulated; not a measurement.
{"formula": "Ba3ZnSb2O9", "space_group": "P6_3/mmc", "property": "effective masses", "method": {"name": "r²SCAN without spin–orbit coupling or phonons, as the bare bands' conductivity masses, averaged over each edge's carriers at 300 K", "program": "The DFT code and BoltzTraP2 26.3.1", "known_error": "In our tests against HSE06 with spin–orbit coupling, r²SCAN's mean masses were 8% off for the electrons of 12 semiconductors and 13% off for the holes of nine, which were mostly too light."}, "notes": ["A carrier's mass is the harmonic mean over directions.", "The distance to the next band is the least at one k-point, among the states within 0.1 eV of the edge.", "The remaining notes are on the crystal's structure and ground state.", "The gap in r²SCAN is typically 20 to 30% too narrow, by our tests."], "values": {"electron_mass_mₑ": 0.33, "electron_masses_by_direction_mₑ": {"in the ab plane": 0.33, "along c": 0.34}, "electron_density_of_states_mass_mₑ": 0.33, "effective_density_of_conduction_states_at_300_K_per_cm3": 4.8e+18, "conduction_bottom_at": "Γ", "distance_to_the_next_conduction_band_eV": 0.72, "hole_mass_mₑ": 2.4, "hole_masses_by_direction_mₑ": {"in the ab plane": 2.0, "along c": 3.5}, "hole_density_of_states_mass_mₑ": 3.3, "effective_density_of_valence_states_at_300_K_per_cm3": 1.5e+20, "valence_top_at": "Γ", "distance_to_the_next_valence_band_eV": 0.0}, "structure": {"cell": {"a": 5.865, "c": 14.493}, "sites": [["Ba", "2b", 0, 0, 0.25], ["Ba", "4f", "1/3", "2/3", 0.088], ["Zn", "2a", 0, 0, 0], ["Sb", "4f", "1/3", "2/3", 0.6516], ["O", "6h", 0.5185, 0.037, 0.25], ["O", "12k", 0.1693, 0.3386, 0.5841]], "relaxed_in": "r²SCAN", "starting_structure": "a measured one from the Crystallography Open Database"}, "ground_state": {"method": "r²SCAN", "program": "dft", "energy_above_hull_meV_per_atom": 0, "magnetic_order": "none"}, "run_times": {"this_property": ["r²SCAN single point with band energies, 5 runs (30 atoms, 32 k-points): from 8 s (bands at 16 k-points) to 54 s (bands at 320 k-points) on 16 vCPUs (AMD EPYC), summing to 2.5 min.", "r²SCAN single point with band energies (30 atoms, 32 k-points, bands at 3 k-points): 15 s on 4 vCPUs (AMD EPYC).", "BoltzTraP2, band interpolation and Boltzmann transport (30 atoms, 16 bands, 236 irreducible k-points): 14 s on 4 vCPUs (AMD EPYC).", "Together these used 41 vCPU-minutes."]}}